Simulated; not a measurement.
{"formula": "Nd3GaO6", "space_group": "Cmc2_1", "property": "electric field gradients and quadrupole couplings", "method": {"name": "r²SCAN", "program": "our DFT code", "known_error": "In our tests on 74 crystals, 83 quadrupole couplings of various elements lay typically 10% from the measured ones, and within 25% four times in five, though small ones can be far off."}, "notes": ["The gradients are for atoms at rest. Vzz is the tensor's principal value of largest size. A coupling is the size of eQVzz/h, for the isotope's tabulated quadrupole moment Q (Stone, IAEA, INDC(NDS)-0833, 2021). A site's number counts its element's sites in the structure's order.", "Any hyperfine field from the 4f moments of Nd is left out.", "The remaining notes are on the crystal's structure and ground state.", "Nd is calculated as trivalent, with its 4f electrons held in the core, so their moment and levels are left out. Its PAW file is pslibrary's, regenerated with an added f projector that was set by agreement with VASP.", "The gap in r²SCAN is usually too narrow, but the 4f levels that are left out, above all Pr's and Tb's, can really lie inside a wide gap, and make the real one narrower still."], "values": {"sites": {"Nd1": {"Vzz_1e21_V_per_m2": null}, "Nd2": {"Vzz_1e21_V_per_m2": null}, "Ga": {"Vzz_1e21_V_per_m2": -3.99, "asymmetry": 0.34, "Vzz_axis": "towards a neighbouring O", "isotope": "69Ga", "quadrupole_coupling_size_MHz": 16.5, "highest_NQR_line_MHz": 8.41}, "O1": {"Vzz_1e21_V_per_m2": 7.69, "asymmetry": 0.06, "isotope": "17O", "quadrupole_coupling_size_MHz": 4.76, "highest_NQR_line_MHz": 1.43}, "O2": {"Vzz_1e21_V_per_m2": 4.5, "asymmetry": 0.16, "isotope": "17O", "quadrupole_coupling_size_MHz": 2.78, "highest_NQR_line_MHz": 0.831}, "O3": {"Vzz_1e21_V_per_m2": 5.18, "asymmetry": 0.13, "isotope": "17O", "quadrupole_coupling_size_MHz": 3.21, "highest_NQR_line_MHz": 0.959}, "O4": {"Vzz_1e21_V_per_m2": -1.28, "asymmetry": 0.52, "isotope": "17O", "quadrupole_coupling_size_MHz": 0.792, "highest_NQR_line_MHz": 0.227}}}, "structure": {"cell": {"a": 9.224, "b": 11.56, "c": 5.605}, "sites": [["Nd", "4a", 0, 0.1041, 0], ["Nd", "8b", 0.1927, 0.3938, 0.0438], ["Ga", "4a", 0, 0.3081, 0.5778], ["O", "4a", 0, 0.285, 0.2524], ["O", "4a", 0, 0.4577, 0.7074], ["O", "8b", 0.1537, 0.2398, 0.7441], ["O", "8b", 0.1594, 0.0131, 0.2738]], "relaxed_in": "r²SCAN", "starting_structure": "a measured one from the Crystallography Open Database"}, "ground_state": {"method": "r²SCAN", "program": "our DFT code", "energy_above_hull_meV_per_atom": 0, "magnetic_order_without_4f_moments": "none"}, "notes_on_the_results": {"notes": ["In 10²¹ V/m², Vzz comes out as −4.55 (asymmetry 0.38) at Nd1 and −13.0 (asymmetry 0.68) at Nd2. That isn't given as a value, since the 4f electrons are frozen as a round shell, which leaves out their own gradient.", "By Löwdin's projections, Ga's p orbital along the axis of Vzz holds 0.48 electrons, and the two across it 0.45 each on average. These counts move charge from anions to cations, so they compare only between sites with like neighbours, and to about 0.03 electron. In our tests an imbalance of under 0.2 electron followed the gradient poorly."]}, "run_times": {"this_property": ["Our DFT code, r²SCAN single point with electric field gradients (20 atoms, 120 k-points): 29 s on 4 vCPUs (AMD EPYC).", "Our DFT code, r²SCAN single point (20 atoms, 120 k-points): 45 s on 4 vCPUs (AMD EPYC).", "Together these used 4.9 vCPU-minutes."]}}